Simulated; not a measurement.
{"material": "amorphous Sn₄₀In₃₆Si₂₄ oxide", "family": "amorphous oxide semiconductors", "design": {"base": "Sn", "second": "In", "second_percent": 36, "third": "Si", "third_percent": 24, "fourth": null, "fourth_percent": 0}, "nominal_atomic_percent": {"In": 12.77, "O": 64.54, "Si": 8.51, "Sn": 14.18}, "method": "One cell of this glass, which learned potentials quenched from the melt and DFT then relaxed. One cell's values scatter about the glass's. Springs kept the hot anions from pairing. So fast a quench leaves more disorder than a real glass has, and the composition may really crystallise or unmix. VASP then calculated the cells in r²SCAN+rVV10 at one k-point, without spin. A cell counts as relaxed if no force is over 0.15 eV/Å. A learned potential proposes how the ions follow a strain or a field, and directions in which it slides are pinned. That can leave one cell's modulus a fifth too high. The moduli are Voigt's averages, an upper bound. Neighbours are counted within 1.32 times the cation's usual distance to its three nearest anions, and their means are over the cations. The mean bond length averages each kind of bond's median. The formation energy is from the elements' crystals and molecules, whose runs had their own cutoff and k-meshes, with no correction. The electrons' responses are plain r²SCAN's. ε∞ is from our DFT code, by perturbation theory on a 3×3×3 mesh, with the cells as VASP had relaxed them. The ions' part of κ is VASP's, with Born charges from a finite field at one k-point. The spectrum is VASP's, of independent electrons on a 3×3×3 mesh, with the empty bands raised by HSE06's shift. Tauc's line is fitted where α is 30,000 to 200,000 per cm, and no gap is given where it ends well below the cells' lowest transitions. The index is at 633 nm, from our DFT code's ε∞, with that spectrum's dispersion.", "check_against_measurements": {"summary": "Against measurements on dense films and bulk glasses of oxides and oxynitrides, this method's mean error, and its root-mean-square error in a change, were: density 1% low and 5% (45 cases); Young's modulus 18% low and 21% (29 cases); index 1% high and 3% (34 cases); dielectric constant κ 3% low and 37% (76 cases); Tauc gap 13% low and 23% (31 cases, and 1 with no value). Over amorphous materials of all sorts, they were 1% high and 2% for 50 bond lengths, and 1% high and 13% for 53 coordination numbers. No formation energy or thermal conductivity was compared. Those cases had ε∞ from VASP's finite field at one k-point, so the index and κ with our DFT code's ε∞ haven't been compared with measurements.", "properties": {"density": {"bar": "met", "least_change_taken_as_resolved": "12%"}, "Young's modulus": {"bar": "missed, with an error in a change of 21% (23% among films), against a bar of 11% and 64% for predicting no change", "least_change_taken_as_resolved": "26%"}, "refractive index": {"bar": "missed, with an error in a change of 4.1% among films, against a bar of 3.5% and 19% for predicting no change", "least_change_taken_as_resolved": "7%"}, "dielectric constant κ": {"bar": "missed, with an error in a change of 37% (45% among films), against a bar of 15% and 90% for predicting no change", "least_change_taken_as_resolved": "57%"}, "mean bond length": {"bar": "missed, with an error in a change of 2.7% among films, against a bar of 2% and 22% for predicting no change", "least_change_taken_as_resolved": "4%"}, "mean coordination number": {"bar": "missed, with an error in a change of 13% (15% among films), against a bar of 10% and 69% for predicting no change", "least_change_taken_as_resolved": "17%"}}}, "atoms_in_the_cell": {"In": 12, "O": 62, "Si": 8, "Sn": 14}, "density_g_per_cm3": 5.818, "youngs_modulus_gpa": 91.436, "mean_coordination": 5.324, "mean_bond_length_angstrom": 2.015, "formation_energy_ev_per_atom": -2.02, "static_dielectric_constant": 17.321, "refractive_index": 2.02, "bulk_modulus_gpa": 96.814, "shear_modulus_gpa": 34.052, "electronic_dielectric_constant": 3.906, "hse06_gap_between_levels_at_gamma_ev": 2.301, "failures": [], "structure_from_the_learned_potential": {"cubic_cell_side_angstrom": 10.686, "positions_angstrom": {"In": [[7.812, 4.588, 4.014], [7.189, 10.04, 8.694], [2.454, 5.92, 10.594], [6.528, 6.943, 0.189], [9.9, 5.735, 10.454], [1.69, 2.737, 0.429], [3.076, 7.946, 5.086], [10.051, 3.18, 8.517], [4.088, 8.626, 8.644], [10.536, 9.965, 0.883], [3.336, 0.541, 3.18], [7.02, 2.776, 7.055]], "O": [[9.019, 3.636, 10.372], [9.141, 1.527, 4.479], [6.274, 1.035, 7.856], [8.99, 6.504, 8.658], [9.117, 9.79, 7.931], [3.462, 1.287, 7.125], [8.428, 6.641, 1.174], [8.195, 4.265, 7.945], [5.163, 2.028, 0.188], [7.276, 3.687, 2.105], [9.964, 8.408, 10.371], [6.565, 5.998, 7.116], [1.318, 1.951, 4.835], [10.673, 10.381, 3.377], [4.701, 10.394, 9.565], [0.289, 7.212, 6.856], [8.929, 7.702, 3.708], [1.004, 6.696, 9.227], [1.803, 5.676, 5.493], [5.264, 5.92, 1.581], [4.66, 3.564, 3.017], [7.849, 9.956, 5.129], [5.135, 8.459, 4.697], [4.685, 1.313, 4.44], [3.258, 5.224, 8.633], [3.06, 7.604, 7.135], [6.757, 6.328, 4.36], [1.691, 9.461, 1.619], [2.605, 1.472, 9.625], [0.97, 4.007, 7.226], [3.288, 4.144, 0.571], [6.743, 9.033, 10.485], [0.112, 3.457, 2.048], [0.761, 4.156, 9.903], [6.366, 3.311, 5.087], [10.09, 5.306, 3.618], [2.435, 9.915, 4.52], [3.421, 7.796, 2.706], [0.202, 9.886, 5.913], [5.221, 7.026, 9.306], [6.242, 4.732, 10.22], [0.284, 0.912, 10.31], [1.887, 1.548, 2.148], [3.539, 3.598, 5.27], [0.682, 1.417, 7.797], [8.75, 9.382, 1.876], [2.061, 4.719, 3.183], [8.889, 1.895, 7.237], [7.558, 0.851, 10.372], [9.42, 1.214, 1.883], [0.721, 5.957, 1.312], [1.457, 9.681, 8.759], [5.956, 8.904, 7.417], [8.486, 7.444, 6.445], [5.151, 3.372, 7.894], [4.216, 10.017, 1.644], [6.653, 8.142, 2.279], [4.052, 6.034, 4.526], [0.911, 7.931, 4.315], [3.25, 7.921, 0.047], [6.718, 0.833, 2.281], [8.95, 5.186, 5.825]], "Si": [[8.238, 5.814, 7.295], [0.575, 4.938, 2.562], [0.841, 9.56, 4.471], [3.091, 8.757, 1.427], [4.905, 2.883, 4.442], [1.31, 0.577, 9.068], [2.879, 4.945, 4.542], [8.273, 7.859, 2.268]], "Sn": [[8.241, 0.076, 3.296], [5.879, 0.003, 0.625], [4.544, 1.591, 8.791], [2.02, 2.433, 6.57], [1.772, 5.929, 7.496], [10.047, 6.79, 5.082], [5.254, 7.018, 3.209], [5.272, 5.234, 8.514], [9.302, 0.274, 6.26], [10.478, 8.317, 8.497], [6.704, 8.007, 5.827], [0.183, 1.799, 3.259], [8.129, 2.358, 0.838], [5.231, 3.924, 1.134]]}}, "structure_relaxed_by_dft": {"cubic_cell_side_angstrom": 10.67, "positions_angstrom": {"In": [[7.831, 4.559, 4.013], [7.212, 10.04, 8.713], [2.488, 5.924, 10.583], [6.534, 6.932, 0.198], [9.917, 5.786, 10.44], [1.677, 2.747, 0.424], [3.071, 7.92, 5.067], [10.031, 3.227, 8.478], [4.13, 8.601, 8.628], [10.507, 9.947, 0.873], [3.338, 0.57, 3.19], [6.981, 2.751, 7.049]], "O": [[9.035, 3.701, 10.343], [9.128, 1.552, 4.481], [6.253, 1.024, 7.882], [8.99, 6.486, 8.629], [9.118, 9.779, 7.918], [3.442, 1.243, 7.122], [8.425, 6.632, 1.194], [8.129, 4.26, 7.934], [5.108, 2.009, 0.202], [7.257, 3.661, 2.103], [9.928, 8.373, 10.35], [6.546, 6.008, 7.077], [1.357, 1.938, 4.795], [10.645, 10.376, 3.352], [4.646, 10.375, 9.583], [0.308, 7.208, 6.837], [8.941, 7.743, 3.714], [1.034, 6.712, 9.216], [1.83, 5.689, 5.482], [5.261, 5.9, 1.571], [4.636, 3.526, 3.018], [7.837, 9.951, 5.135], [5.136, 8.435, 4.691], [4.682, 1.293, 4.49], [3.283, 5.234, 8.624], [3.082, 7.596, 7.121], [6.791, 6.305, 4.322], [1.646, 9.373, 1.602], [2.557, 1.479, 9.6], [0.987, 4.005, 7.195], [3.28, 4.137, 0.585], [6.711, 9.026, 10.476], [0.099, 3.458, 2.038], [0.784, 4.168, 9.863], [6.369, 3.303, 5.081], [10.072, 5.305, 3.609], [2.433, 9.89, 4.486], [3.421, 7.759, 2.709], [0.197, 9.866, 5.882], [5.264, 7.003, 9.284], [6.232, 4.685, 10.209], [0.22, 0.919, 10.278], [1.864, 1.514, 2.116], [3.548, 3.585, 5.287], [0.654, 1.416, 7.752], [8.716, 9.391, 1.858], [2.052, 4.673, 3.195], [8.855, 1.893, 7.25], [7.529, 0.875, 10.387], [9.371, 1.243, 1.884], [0.749, 5.957, 1.317], [1.415, 9.673, 8.74], [5.972, 8.917, 7.419], [8.485, 7.438, 6.428], [5.106, 3.351, 7.877], [4.173, 10.007, 1.657], [6.635, 8.138, 2.276], [4.079, 5.995, 4.514], [0.912, 7.908, 4.293], [3.295, 7.905, 0.049], [6.623, 0.777, 2.343], [8.965, 5.167, 5.836]], "Si": [[8.218, 5.809, 7.273], [0.58, 4.933, 2.559], [0.838, 9.538, 4.436], [3.079, 8.73, 1.434], [4.904, 2.865, 4.453], [1.261, 0.585, 9.044], [2.893, 4.923, 4.537], [8.259, 7.865, 2.278]], "Sn": [[8.207, 0.095, 3.289], [5.846, 0.004, 0.648], [4.511, 1.574, 8.795], [2.025, 2.414, 6.551], [1.791, 5.928, 7.489], [10.035, 6.786, 5.077], [5.263, 6.99, 3.208], [5.296, 5.21, 8.496], [9.304, 0.289, 6.256], [10.467, 8.305, 8.474], [6.714, 8.036, 5.819], [0.178, 1.799, 3.244], [8.148, 2.411, 0.795], [5.218, 3.899, 1.141]]}}, "run_times": ["r²SCAN response to a field in our DFT code, 4 runs (96 to 101 atoms): 23 to 33 s each on one H100."]}